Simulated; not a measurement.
{"formula": "CsAgCu2Br4", "space_group": "I222", "property": "spin–orbit splittings at the band edges", "method": {"name": "r²SCAN with spin–orbit coupling", "program": "dft", "known_error": "In our tests on 11 semiconductors with no atom heavier than tellurium, r²SCAN's split-off energies were typically 5% under the measured ones (in Carrier and Wei, arXiv:cond-mat/0403409), while its gaps are usually too narrow, and its spin splittings have had only one test against measurement (Sakano et al., arXiv:1205.3005)."}, "notes": ["The bands, and so the gap, were made self-consistent with spin–orbit coupling, with no atom moved.", "Coordinates of k are in the reciprocal axes of the conventional cell.", "The remaining notes are on the crystal's structure and ground state.", "r²SCAN binds monovalent Cu in halides too weakly against divalent Cu and the metal, by 0.3 to 0.5 eV for each Cu atom in our tests against measurement. So it makes the real CuCl, CuBr and CuI unstable, and halides with less Cu too stable.", "r²SCAN+rVV10 puts Cu's and Ag's filled d levels too high, so such a compound's gap is typically 1 to 2 eV too narrow, and can close."], "structure": {"cell": {"a": 6.815, "b": 8.437, "c": 8.671}, "sites": [["Cs", "2a", 0, 0, 0], ["Ag", "2c", 0, 0, 0.5], ["Cu", "4j", 0, 0.5, 0.1469], ["Br", "8k", 0.2496, 0.1738, 0.3247]], "relaxed_in": "r²SCAN+rVV10", "starting_structure": "a calculated one from the Alexandria database"}, "values": {"r²SCAN_gap_without_the_coupling_eV": 2.26, "r²SCAN_gap_with_the_coupling_eV": 2.25, "valence_top_at": "near k = (0.03, 0, 1)", "conduction_bottom_at": "Γ", "valence_spin_splitting_meV": 2, "valence_spin_splitting_coefficient_α_eV_Å": "under 0.05", "conduction_spin_splitting_meV": 0, "conduction_spin_splitting_coefficient_α_eV_Å": "under 0.05"}, "ground_state": {"method": "r²SCAN+rVV10", "program": "dft", "energy_above_hull_meV_per_atom": 57, "magnetic_order": "none"}, "notes_on_the_results": {"notes": ["Without the coupling, neither edge is a threefold level that lies clear of the other bands, so no split-off energy is given.", "Spins at the valence edge: the band's two branches lie 2.4 meV apart. The edge lies 0.031 Å⁻¹ from the zone-boundary point k = (0, 0, 1), where time reversal makes them meet, and under 1 meV higher than the band there. Near that point they have no splitting that is linear in k, or one with a coefficient under 0.05 eV Å. The fit gives about 0.044, which is too small to be resolved here.", "Spins at the conduction edge: the band's two branches lie within 1 meV of each other. Near Γ they have no splitting that is linear in k, or one with a coefficient under 0.05 eV Å. The fit gives about 0.019, which is too small to be resolved here."]}, "run_times": {"this_property": ["r²SCAN single point, 2 runs (8 atoms): 12 s (45 k-points) and 28 s (192 k-points) on 4 vCPUs (Intel Xeon).", "r²SCAN single point with band energies, 2 runs (8 atoms, 45 k-points): 11 s (bands at 8 k-points) and 32 s (bands at 51 k-points) on 4 vCPUs (Intel Xeon).", "r²SCAN+SOC single point with band energies (8 atoms, 45 k-points, with a search for the band edges over many further k-points): 16 s on 16 vCPUs (AMD EPYC).", "Together these used 9.8 vCPU-minutes."]}}